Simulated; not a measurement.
{"formula": "Mg6Ag2In", "space_group": "Immm", "property": "plasma frequency and Fermi velocity", "method": {"name": "r²SCAN", "program": "The DFT code and BoltzTraP2 26.3.1", "known_error": "In our tests on 28 metals, its plasma frequencies missed the measured ones by 13% in the median and were mostly too high, most of all in the magnets Fe and FeSn, at 1.7 and 2.6 times the measured."}, "notes": ["BoltzTraP2 interpolated the bands from 4505 irreducible k-points. The sums over the Fermi surface are at 300 K, without spin–orbit coupling. The plasma frequency is Drude's, unscreened. All electrons are taken to have one mean free path λ, which isn't calculated. Correlations that make electrons heavier are left out."], "structure": {"cell": {"a": 8.543, "b": 9.031, "c": 10.016}, "sites": [["Mg", "8l", 0, 0.2054, 0.1655], ["Mg", "8m", 0.302, 0, 0.25], ["Mg", "8n", 0.3117, 0.2905, 0], ["Ag", "4e", 0.1671, 0, 0], ["Ag", "4i", 0, 0, 0.3624], ["In", "2b", 0, 0.5, 0.5], ["In", "2d", 0.5, 0, 0.5]], "relaxed_in": "r²SCAN", "starting_structure": "a calculated one from the Alexandria database"}, "values": {"plasma_frequency_eV": 4.8, "rms_fermi_velocity_1e5_m_per_s": 7.87, "resistivity_times_mean_free_path_1e-16_ohm_m2": 17.8, "lowest_plasma_frequency_eV": 4.56, "highest_plasma_frequency_eV": 5.09, "resistivity_times_mean_free_path_along_best_axis_1e-16_ohm_m2": 16.0, "resistivity_times_mean_free_path_along_worst_axis_1e-16_ohm_m2": 20.2}, "ground_state": {"method": "r²SCAN", "program": "dft", "energy_above_hull_meV_per_atom": 41, "magnetic_order": "none"}, "notes_on_the_results": {"notes": ["The plasma frequency is 5.09 eV along b, 4.74 along c and 4.56 along a, with a root mean square of 4.80. On their own k-mesh, these sums have 0.31 states per eV and atom at the Fermi level.", "The resistivity times λ is 16.0 × 10⁻¹⁶ Ω m² along b, 17.8 along c and 20.2 along a, with a harmonic mean of 17.8."]}, "run_times": {"this_property": ["r²SCAN single point with band energies, 16 runs (18 atoms, 5×5×5 k-mesh): from 6 s (bands at 38 k-points) to 2.9 min (bands at 901 k-points) on 16 vCPUs, summing to 11 min.", "BoltzTraP2, band interpolation and Boltzmann transport, 5 runs (18 atoms): from 5 s (7 bands, 38 irreducible k-points) to 23 s (8 bands, 1,555 irreducible k-points) on 4 vCPUs (AMD EPYC), summing to 57 s.", "BoltzTraP2, band interpolation and Boltzmann transport (18 atoms, 8 bands, 4,505 irreducible k-points): 64 s on 32 vCPUs (Intel Xeon).", "Together these used 3.6 vCPU-hours."]}}